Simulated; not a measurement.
{"series": "Mn adatoms on faces of Ir", "what_changes": "the face", "about": "These values are gathered from the members' own records, and the series may have further members that aren't given here. A pair of members is compared in the methods that have both. The methods disagree on it if two put it in opposite orders, each by more than any stated margin, and it's otherwise too close to tell if one is within that margin. Signs are counted likewise. A percentage is null where the mean size is within the margin. Agreement between methods doesn't show that they're right.", "quantities": [{"quantity": "barrier for hopping, in the easiest direction, in eV", "methods_and_checks": ["Plane-wave PAW in the DFT code. Sites and paths were searched on a learned potential that was corrected to each member's first method, and were converged in every semilocal one, while any hybrid's values are single points. A barrier for hopping is the highest saddle on the lowest route that was found from the adatom's lowest site to a copy of it, less that site's energy. On flat faces, mostly of metals, r²SCAN+rVV10's barriers have a median error of 26% against 87 measurements, which misses our mark of 20%."], "members": [{"member": "Ir(100)", "r²SCAN+rVV10": 0.76, "PBEsol": 0.838, "RPBE": 0.7}, {"member": "Ir(110)", "note": "Its own record lists a doubt.", "PBEsol": 0.532, "r²SCAN+rVV10": 0.434, "RPBE": 0.431}, {"member": "Ir(111)", "r²SCAN+rVV10": 0.18, "PBEsol": 0.213, "RPBE": 0.177}], "agreement": {"margin": 0.02, "all methods": {"on_each_member's_sign": {"agree": 3, "disagree": 0}, "on_each_pair's_order": {"agree": 3, "disagree": 0}}, "PBEsol against r²SCAN+rVV10": {"on_each_member's_sign": {"agree": 3, "disagree": 0}, "on_each_pair's_order": {"agree": 3, "disagree": 0}, "mean_difference": 0.0697, "mean_absolute_difference_as_percent_of_the_mean_size": 15.2, "mean_absolute_difference_in_changes_between_members_as_percent_of_their_mean_size": 11.2}, "RPBE against r²SCAN+rVV10": {"on_each_member's_sign": {"agree": 3, "disagree": 0}, "on_each_pair's_order": {"agree": 3, "disagree": 0}, "mean_difference": -0.022, "mean_absolute_difference_as_percent_of_the_mean_size": 4.8, "mean_absolute_difference_in_changes_between_members_as_percent_of_their_mean_size": 9.8}}}, {"quantity": "adsorption energy, in eV", "methods_and_checks": ["Plane-wave PAW in the DFT code. Sites and paths were searched on a learned potential that was corrected to each member's first method, and were converged in every semilocal one, while any hybrid's values are single points. An adsorption energy is from the clean slab and the free atom, and is negative where the atom binds. Against 26 measured adsorption energies of metal atoms, nearly all on metals, r²SCAN+rVV10's median error is 26% (0.53 eV; always guessing the measured median gives 15%), and it binds too strongly in 21. That misses our mark of 10%."], "members": [{"member": "Ir(100)", "r²SCAN+rVV10": -4.818, "PBEsol": -5.024, "RPBE": -4.026}, {"member": "Ir(110)", "note": "Its own record lists a doubt.", "PBEsol": -5.051, "r²SCAN+rVV10": -4.699, "RPBE": -3.975}, {"member": "Ir(111)", "r²SCAN+rVV10": -3.951, "PBEsol": -4.198, "RPBE": -3.285}], "agreement": {"margin": 0.02, "all methods": {"on_each_member's_sign": {"agree": 3, "disagree": 0}, "on_each_pair's_order": {"agree": 2, "disagree": 1}}, "PBEsol against r²SCAN+rVV10": {"on_each_member's_sign": {"agree": 3, "disagree": 0}, "on_each_pair's_order": {"agree": 2, "disagree": 1}, "mean_difference": -0.268, "mean_absolute_difference_as_percent_of_the_mean_size": 6.0, "mean_absolute_difference_in_changes_between_members_as_percent_of_their_mean_size": 16.8}, "RPBE against r²SCAN+rVV10": {"on_each_member's_sign": {"agree": 3, "disagree": 0}, "on_each_pair's_order": {"agree": 3, "disagree": 0}, "mean_difference": 0.727, "mean_absolute_difference_as_percent_of_the_mean_size": 16.2, "mean_absolute_difference_in_changes_between_members_as_percent_of_their_mean_size": 14.5}}}]}